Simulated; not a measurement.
{"material": "amorphous NbYO₄ on 4H-SiC", "family": "amorphous insulators on GaN and silicon carbide", "design": {"channel": "4H-SiC", "host": "Y", "guest": "Nb", "share": 0.5, "nitrogen": 0}, "what": "one periodic stack of amorphous NbYO₄ and 4H-SiC(0001), with two interfaces", "formula": "Nb15Y15C120H24O72Si120", "method": "Quenched from the melt with the learned potential PET-MAD, and partly relaxed in r²SCAN with the channel's inner planes held. The barriers use this stack's line-up, HSE06 edges for the channel, and dielectric-dependent PBE0 edges for the vibrating glass. The channel is two mirrored halves, whose backs are capped with hydrogen and face each other across a gap.", "check_against_measurements": {"summary": "Barriers for holes were compared with 18 photoemission values from three groups, mostly of simple oxides on GaN. A change of insulator within one group's values was 0.63 eV off, against 1.03 eV for predicting no change, but among the metal oxides alone it was hardly better than predicting no change. Barriers for electrons failed the same check (1.6 eV off, no better than no change), and oxynitrides, the interface's own dipole and the other properties are unchecked.", "properties": {"barrier for holes": {"bar": "missed, with an error in a change of 0.63 eV, where 0.5 was allowed and predicting no change gives 1.03", "least_change_taken_as_resolved": "0.65 eV"}}, "failed": {"barrier for electrons": "an error in a change of 1.63 eV, against a bar of 0.50 and 1.60 for predicting no change"}}, "known_limit": "Against 12 measured cases on GaN and SiC, ten of this method's conduction edges were within about 0.8 eV, as often high as low. MgO's was about 3 eV too low, and that of an oxide of Al and Ti 1.5 eV too high. So a change in the barrier for electrons between insulators was no better than predicting none.", "caveats": ["By our own rule, a cell is partly crystallised if its cations' strongest Bragg peak is over half a perfect crystal's. Glassy ones have 0.15 to 0.4 of it, and some lie between.", "The hybrid's gaps of these glasses can miss those of real films by about 2 eV either way. Silica's is 9.9 eV against a measured 8.9 (Afanas'ev and Stesmans, 2000), and MgO's barriers on GaN are 2.3 eV for holes and 0.1 for electrons, against a measured 1.2 and 2.8 (Supardan and colleagues, 2019)."], "quench_ps": 13.8, "partly_crystallised": false, "strongest_bragg_peak_of_the_cations": 0.351, "barriers_ev": {"electrons": -0.319, "holes": 2.638}, "r2scan_gap_at_one_k_point_ev": 1.47, "largest_force_left_ev_angstrom": 0.208, "structure_from_learned_potential": {"lattice_angstrom": [[9.228, 5.328, 0.0], [-9.228, 5.328, 0.0], [0.0, 0.0, 46.699]], "sites_fractional": [["Si", 0.9954, 0.5011, 0.5859], ["Si", 0.1651, 0.8374, 0.5848], ["Si", 0.0046, 0.0065, 0.5887], ["Si", 0.1695, 0.3426, 0.5882], ["Si", 0.3349, 0.672, 0.5869], ["Si", 0.3321, 0.1685, 0.586], ["Si", 0.4975, 0.5033, 0.5878], ["Si", 0.6667, 0.8388, 0.5872], ["Si", 0.4997, 0.0012, 0.5871], ["Si", 0.6658, 0.3332, 0.5854], ["Si", 0.8319, 0.6707, 0.5874], ["Si", 0.8352, 0.1721, 0.588], ["C", 0.1656, 0.6689, 0.5737], ["C", 0.3334, 0.0032, 0.5728], ["C", 0.1675, 0.173, 0.5741], ["C", 0.3338, 0.5047, 0.5736], ["C", 0.5, 0.836, 0.5729], ["C", 0.4991, 0.3362, 0.5739], ["C", 0.6647, 0.6689, 0.5741], ["C", 0.8371, 0.0056, 0.5748], ["C", 0.668, 0.1676, 0.5733], ["C", 0.8303, 0.5028, 0.5728], ["C", 0.9984, 0.838, 0.5733], ["C", 0.0011, 0.3366, 0.5737], ["Si", 0.1666, 0.6668, 0.5329], ["Si", 0.3335, 0.0007, 0.5326], ["Si", 0.1663, 0.1677, 0.5333], ["Si", 0.3335, 0.5008, 0.5331], ["Si", 0.5, 0.8335, 0.5329], ["Si", 0.4997, 0.334, 0.533], ["Si", 0.666, 0.6668, 0.5334], ["Si", 0.8343, 0.0012, 0.5337], ["Si", 0.6672, 0.1664, 0.533], ["Si", 0.8327, 0.5006, 0.5327], ["Si", 0.9992, 0.8344, 0.533], ["Si", 0.0002, 0.3334, 0.5332], ["C", 0.1667, 0.5, 0.5195], ["C", 0.3333, 0.8333, 0.5195], ["C", 0.1667, 1.0, 0.5195], ["C", 0.3333, 0.3333, 0.5195], ["C", 0.5, 0.6667, 0.5195], ["C", 0.5, 0.1667, 0.5195], ["C", 0.6667, 0.5, 0.5195], ["C", 0.8333, 0.8333, 0.5195], ["C", 0.6667, 1.0, 0.5195], ["C", 0.8333, 0.3333, 0.5195], ["C", 0.0, 0.6667, 0.5195], ["C", 0.0, 0.1667, 0.5195], ["Si", 0.1667, 0.5, 0.479], ["Si", 0.3333, 0.8333, 0.479], ["Si", 0.1667, 1.0, 0.479], ["Si", 0.3333, 0.3333, 0.479], ["Si", 0.5, 0.6667, 0.479], ["Si", 0.5, 0.1667, 0.479], ["Si", 0.6667, 0.5, 0.479], ["Si", 0.8333, 0.8333, 0.479], ["Si", 0.6667, 1.0, 0.479], ["Si", 0.8333, 0.3333, 0.479], ["Si", 0.0, 0.6667, 0.479], ["Si", 0.0, 0.1667, 0.479], ["C", 0.1667, 0.6667, 0.4655], ["C", 0.3333, 0.0, 0.4655], ["C", 0.1667, 0.1667, 0.4655], ["C", 0.3333, 0.5, 0.4655], ["C", 0.5, 0.8333, 0.4655], ["C", 0.5, 0.3333, 0.4655], ["C", 0.6667, 0.6667, 0.4655], ["C", 0.8333, 0.0, 0.4655], ["C", 0.6667, 0.1667, 0.4655], ["C", 0.8333, 0.5, 0.4655], ["C", 0.0, 0.8333, 0.4655], ["C", 0.0, 0.3333, 0.4655], ["Si", 0.1667, 0.6667, 0.4251], ["Si", 0.3333, 0.0, 0.4251], ["Si", 0.1667, 0.1667, 0.4251], ["Si", 0.3333, 0.5, 0.4251], ["Si", 0.5, 0.8333, 0.4251], ["Si", 0.5, 0.3333, 0.4251], ["Si", 0.6667, 0.6667, 0.4251], ["Si", 0.8333, 0.0, 0.4251], ["Si", 0.6667, 0.1667, 0.4251], ["Si", 0.8333, 0.5, 0.4251], ["Si", 0.0, 0.8333, 0.4251], ["Si", 0.0, 0.3333, 0.4251], ["C", 1.0, 0.5, 0.4117], ["C", 0.1667, 0.8333, 0.4117], ["C", 0.0, 0.0, 0.4117], ["C", 0.1667, 0.3333, 0.4117], ["C", 0.3333, 0.6667, 0.4117], ["C", 0.3333, 0.1667, 0.4117], ["C", 0.5, 0.5, 0.4117], ["C", 0.6667, 0.8333, 0.4117], ["C", 0.5, 1.0, 0.4117], ["C", 0.6667, 0.3333, 0.4117], ["C", 0.8333, 0.6667, 0.4117], ["C", 0.8333, 0.1667, 0.4117], ["Si", 1.0, 0.5, 0.3712], ["Si", 0.1667, 0.8333, 0.3712], ["Si", 0.0, 0.0, 0.3712], ["Si", 0.1667, 0.3333, 0.3712], ["Si", 0.3333, 0.6667, 0.3712], ["Si", 0.3333, 0.1667, 0.3712], ["Si", 0.5, 0.5, 0.3712], ["Si", 0.6667, 0.8333, 0.3712], ["Si", 0.5, 1.0, 0.3712], ["Si", 0.6667, 0.3333, 0.3712], ["Si", 0.8333, 0.6667, 0.3712], ["Si", 0.8333, 0.1667, 0.3712], ["C", 0.1667, 0.6667, 0.3577], ["C", 0.3333, 0.0, 0.3577], ["C", 0.1667, 0.1667, 0.3577], ["C", 0.3333, 0.5, 0.3577], ["C", 0.5, 0.8333, 0.3577], ["C", 0.5, 0.3333, 0.3577], ["C", 0.6667, 0.6667, 0.3577], ["C", 0.8333, 0.0, 0.3577], ["C", 0.6667, 0.1667, 0.3577], ["C", 0.8333, 0.5, 0.3577], ["C", 0.0, 0.8333, 0.3577], ["C", 0.0, 0.3333, 0.3577], ["H", 0.1667, 0.6667, 0.3347], ["H", 0.3333, 0.0, 0.3347], ["H", 0.1667, 0.1667, 0.3347], ["H", 0.3333, 0.5, 0.3347], ["H", 0.5, 0.8333, 0.3347], ["H", 0.5, 0.3333, 0.3347], ["H", 0.6667, 0.6667, 0.3347], ["H", 0.8333, 0.0, 0.3347], ["H", 0.6667, 0.1667, 0.3347], ["H", 0.8333, 0.5, 0.3347], ["H", 0.0, 0.8333, 0.3347], ["H", 0.0, 0.3333, 0.3347], ["Si", 0.0011, 0.501, 0.9989], ["Si", 0.1673, 0.8373, 0.9991], ["Si", 0.9992, 0.0025, 0.9989], ["Si", 0.1736, 0.3354, 0.999], ["Si", 0.3381, 0.6696, 0.998], ["Si", 0.3379, 0.1692, 0.001], ["Si", 0.5034, 0.5014, 0.9982], ["Si", 0.6682, 0.8363, 0.0004], ["Si", 0.5024, 0.0025, 0.0008], ["Si", 0.6661, 0.3337, 0.9996], ["Si", 0.8349, 0.6683, 0.9983], ["Si", 0.8349, 0.171, 0.0023], ["C", 0.1692, 0.6695, 0.0115], ["C", 0.3346, 0.0005, 0.0138], ["C", 0.168, 0.1668, 0.0128], ["C", 0.3369, 0.5035, 0.0126], ["C", 0.5007, 0.8347, 0.0133], ["C", 0.502, 0.3358, 0.0138], ["C", 0.6688, 0.669, 0.0125], ["C", 0.8348, 0.0024, 0.0139], ["C", 0.667, 0.1684, 0.0141], ["C", 0.8349, 0.5012, 0.0129], ["C", 0.0009, 0.8362, 0.0123], ["C", 0.0054, 0.3369, 0.0132], ["Si", 0.1672, 0.6671, 0.053], ["Si", 0.3333, 0.9998, 0.054], ["Si", 0.1667, 0.1667, 0.0536], ["Si", 0.3341, 0.5009, 0.0532], ["Si", 0.4997, 0.833, 0.0538], ["Si", 0.5005, 0.3342, 0.0538], ["Si", 0.6669, 0.6666, 0.0533], ["Si", 0.8337, 0.0001, 0.0541], ["Si", 0.6664, 0.1671, 0.0542], ["Si", 0.8335, 0.5003, 0.0533], ["Si", 0.0001, 0.8338, 0.0533], ["Si", 0.0015, 0.3345, 0.0537], ["C", 0.1667, 0.5, 0.0673], ["C", 0.3333, 0.8333, 0.0673], ["C", 0.1667, 1.0, 0.0673], ["C", 0.3333, 0.3333, 0.0673], ["C", 0.5, 0.6667, 0.0673], ["C", 0.5, 0.1667, 0.0673], ["C", 0.6667, 0.5, 0.0673], ["C", 0.8333, 0.8333, 0.0673], ["C", 0.6667, 1.0, 0.0673], ["C", 0.8333, 0.3333, 0.0673], ["C", 0.0, 0.6667, 0.0673], ["C", 0.0, 0.1667, 0.0673], ["Si", 0.1667, 0.5, 0.1078], ["Si", 0.3333, 0.8333, 0.1078], ["Si", 0.1667, 1.0, 0.1078], ["Si", 0.3333, 0.3333, 0.1078], ["Si", 0.5, 0.6667, 0.1078], ["Si", 0.5, 0.1667, 0.1078], ["Si", 0.6667, 0.5, 0.1078], ["Si", 0.8333, 0.8333, 0.1078], ["Si", 0.6667, 1.0, 0.1078], ["Si", 0.8333, 0.3333, 0.1078], ["Si", 0.0, 0.6667, 0.1078], ["Si", 0.0, 0.1667, 0.1078], ["C", 0.1667, 0.6667, 0.1213], ["C", 0.3333, 0.0, 0.1213], ["C", 0.1667, 0.1667, 0.1213], ["C", 0.3333, 0.5, 0.1213], ["C", 0.5, 0.8333, 0.1213], ["C", 0.5, 0.3333, 0.1213], ["C", 0.6667, 0.6667, 0.1213], ["C", 0.8333, 0.0, 0.1213], ["C", 0.6667, 0.1667, 0.1213], ["C", 0.8333, 0.5, 0.1213], ["C", 0.0, 0.8333, 0.1213], ["C", 0.0, 0.3333, 0.1213], ["Si", 0.1667, 0.6667, 0.1618], ["Si", 0.3333, 0.0, 0.1618], ["Si", 0.1667, 0.1667, 0.1618], ["Si", 0.3333, 0.5, 0.1618], ["Si", 0.5, 0.8333, 0.1618], ["Si", 0.5, 0.3333, 0.1618], ["Si", 0.6667, 0.6667, 0.1618], ["Si", 0.8333, 0.0, 0.1618], ["Si", 0.6667, 0.1667, 0.1618], ["Si", 0.8333, 0.5, 0.1618], ["Si", 0.0, 0.8333, 0.1618], ["Si", 0.0, 0.3333, 0.1618], ["C", 1.0, 0.5, 0.1751], ["C", 0.1667, 0.8333, 0.1751], ["C", 0.0, 0.0, 0.1751], ["C", 0.1667, 0.3333, 0.1751], ["C", 0.3333, 0.6667, 0.1751], ["C", 0.3333, 0.1667, 0.1751], ["C", 0.5, 0.5, 0.1751], ["C", 0.6667, 0.8333, 0.1751], ["C", 0.5, 1.0, 0.1751], ["C", 0.6667, 0.3333, 0.1751], ["C", 0.8333, 0.6667, 0.1751], ["C", 0.8333, 0.1667, 0.1751], ["Si", 1.0, 0.5, 0.2157], ["Si", 0.1667, 0.8333, 0.2157], ["Si", 0.0, 0.0, 0.2157], ["Si", 0.1667, 0.3333, 0.2157], ["Si", 0.3333, 0.6667, 0.2157], ["Si", 0.3333, 0.1667, 0.2157], ["Si", 0.5, 0.5, 0.2157], ["Si", 0.6667, 0.8333, 0.2157], ["Si", 0.5, 1.0, 0.2157], ["Si", 0.6667, 0.3333, 0.2157], ["Si", 0.8333, 0.6667, 0.2157], ["Si", 0.8333, 0.1667, 0.2157], ["C", 0.1667, 0.6667, 0.2292], ["C", 0.3333, 0.0, 0.2292], ["C", 0.1667, 0.1667, 0.2292], ["C", 0.3333, 0.5, 0.2292], ["C", 0.5, 0.8333, 0.2292], ["C", 0.5, 0.3333, 0.2292], ["C", 0.6667, 0.6667, 0.2292], ["C", 0.8333, 0.0, 0.2292], ["C", 0.6667, 0.1667, 0.2292], ["C", 0.8333, 0.5, 0.2292], ["C", 0.0, 0.8333, 0.2292], ["C", 0.0, 0.3333, 0.2292], ["H", 0.1667, 0.6667, 0.2521], ["H", 0.3333, 0.0, 0.2521], ["H", 0.1667, 0.1667, 0.2521], ["H", 0.3333, 0.5, 0.2521], ["H", 0.5, 0.8333, 0.2521], ["H", 0.5, 0.3333, 0.2521], ["H", 0.6667, 0.6667, 0.2521], ["H", 0.8333, 0.0, 0.2521], ["H", 0.6667, 0.1667, 0.2521], ["H", 0.8333, 0.5, 0.2521], ["H", 0.0, 0.8333, 0.2521], ["H", 0.0, 0.3333, 0.2521], ["Y", 0.7637, 0.7916, 0.6548], ["O", 0.3508, 0.0114, 0.7253], ["Y", 0.4832, 0.9109, 0.7484], ["O", 0.3849, 0.8793, 0.9183], ["O", 0.5131, 0.2759, 0.7491], ["O", 0.074, 0.48, 0.7936], ["Nb", 0.7661, 0.0751, 0.7085], ["O", 0.5886, 0.3745, 0.8345], ["O", 0.6613, 0.3205, 0.6207], ["O", 0.7383, 0.5264, 0.777], ["Y", 0.0137, 0.6659, 0.6512], ["Y", 0.1085, 0.9166, 0.7121], ["O", 0.7439, 0.9693, 0.742], ["O", 0.8349, 0.1771, 0.967], ["Nb", 0.7021, 0.3398, 0.76], ["Nb", 0.3329, 0.5416, 0.6548], ["O", 0.2659, 0.3778, 0.6783], ["O", 0.3515, 0.6776, 0.9622], ["O", 0.081, 0.7079, 0.733], ["Y", 0.5567, 0.536, 0.8041], ["O", 0.6633, 0.7717, 0.7952], ["Y", 0.4019, 0.6236, 0.8672], ["O", 0.8529, 0.4592, 0.7354], ["Nb", 0.8127, 0.3301, 0.6504], ["O", 0.1875, 0.3359, 0.9641], ["O", 0.2187, 0.8576, 0.6724], ["Nb", 0.6347, 0.9089, 0.8146], ["O", 0.6064, 0.6152, 0.8537], ["O", 0.9837, 0.8385, 0.6693], ["O", 0.3567, 0.544, 0.8174], ["Y", 0.0661, 0.4862, 0.7137], ["O", 0.4188, 0.101, 0.667], ["O", 0.6247, 0.4299, 0.9027], ["O", 0.8321, 0.0651, 0.813], ["O", 0.5403, 0.9747, 0.7917], ["O", 0.9736, 0.4775, 0.905], ["O", 0.7888, 0.4817, 0.6646], ["O", 0.7035, 0.9892, 0.9186], ["O", 0.9395, 0.2397, 0.7139], ["O", 0.6665, 0.8513, 0.9654], ["Y", 0.4318, 0.8717, 0.6593], ["O", 0.1694, 0.1057, 0.6775], ["O", 0.1597, 0.8437, 0.62], ["O", 0.6709, 0.8479, 0.6215], ["O", 0.1203, 0.0908, 0.7389], ["O", 0.4931, 0.9942, 0.6212], ["Nb", 0.007, 0.5089, 0.8665], ["O", 0.3283, 0.1121, 0.9134], ["O", 0.9987, 0.2217, 0.9175], ["O", 0.8267, 0.0056, 0.677], ["O", 0.9876, 0.3849, 0.6688], ["O", 0.1786, 0.3599, 0.6235], ["O", 0.8769, 0.5781, 0.8577], ["Nb", 0.9187, 0.679, 0.7559], ["Y", 0.9392, 0.9971, 0.769], ["O", 0.5151, 0.7108, 0.9087], ["O", 0.9738, 0.4953, 0.6204], ["O", 0.3963, 0.4411, 0.7699], ["Nb", 0.2026, 0.0019, 0.65], ["O", 0.8397, 0.6652, 0.9638], ["O", 0.347, 0.1639, 0.9659], ["Nb", 0.3352, 0.9978, 0.941], ["O", 0.5413, 0.9493, 0.7009], ["Nb", 0.5226, 0.8309, 0.9354], ["Y", 0.3916, 0.3416, 0.9305], ["O", 0.692, 0.1999, 0.6795], ["O", 0.0275, 0.0216, 0.6245], ["O", 0.9596, 0.3376, 0.8462], ["O", 0.4871, 0.3212, 0.6979], ["O", 0.8376, 0.6803, 0.6222], ["Nb", 0.2653, 0.5165, 0.7799], ["O", 0.0009, 0.4969, 0.9636], ["O", 0.8764, 0.7881, 0.7321], ["O", 0.4972, 0.0016, 0.9651], ["O", 0.846, 0.194, 0.6236], ["O", 0.6634, 0.3276, 0.965], ["O", 0.54, 0.8431, 0.8482], ["O", 0.9816, 0.0092, 0.9636], ["Y", 0.15, 0.4597, 0.9329], ["O", 0.4824, 0.4923, 0.6234], ["O", 0.3, 0.4472, 0.9026], ["O", 0.1976, 0.4389, 0.7397], ["Nb", 0.5078, 0.1581, 0.7062], ["O", 0.7773, 0.272, 0.7894], ["O", 0.0644, 0.2334, 0.7864], ["Y", 0.3031, 0.3078, 0.7304], ["Nb", 0.6706, 0.4928, 0.8646], ["O", 0.1755, 0.8589, 0.9633], ["O", 0.5165, 0.671, 0.6681], ["Nb", 0.9454, 0.2826, 0.8062], ["O", 0.5028, 0.4919, 0.9638], ["O", 0.1961, 0.633, 0.8628], ["O", 0.2404, 0.6249, 0.6755], ["O", 0.3272, 0.1629, 0.6218], ["O", 0.6568, 0.1636, 0.7343], ["O", 0.991, 0.8221, 0.7829], ["Nb", 0.8762, 0.0765, 0.9397], ["Y", 0.0383, 0.2001, 0.6576], ["O", 0.3372, 0.6732, 0.6221], ["Y", 0.5073, 0.3374, 0.6508], ["Y", 0.8137, 0.4912, 0.9391], ["O", 0.3504, 0.6989, 0.7657]]}, "structure_after_r2scan": {"lattice_angstrom": [[9.228, 5.328, 0.0], [-9.228, 5.328, 0.0], [0.0, 0.0, 46.699]], "sites_fractional": [["Si", 0.9945, 0.4933, 0.5859], ["Si", 0.1638, 0.8345, 0.5842], ["Si", 0.9968, 0.9979, 0.5873], ["Si", 0.1675, 0.337, 0.5872], ["Si", 0.3321, 0.6672, 0.5868], ["Si", 0.3301, 0.1646, 0.5863], ["Si", 0.4969, 0.4999, 0.5881], ["Si", 0.665, 0.8347, 0.5878], ["Si", 0.4935, 0.9978, 0.5864], ["Si", 0.6667, 0.331, 0.5884], ["Si", 0.8322, 0.6635, 0.5872], ["Si", 0.8319, 0.1655, 0.5871], ["C", 0.1635, 0.6646, 0.5739], ["C", 0.3305, 0.0007, 0.5721], ["C", 0.1644, 0.1669, 0.5743], ["C", 0.333, 0.5014, 0.5735], ["C", 0.4982, 0.8329, 0.5736], ["C", 0.4995, 0.3328, 0.575], ["C", 0.6647, 0.6661, 0.5746], ["C", 0.8318, 0.9994, 0.5739], ["C", 0.6643, 0.1649, 0.5741], ["C", 0.8301, 0.4968, 0.5734], ["C", 0.9962, 0.8324, 0.5728], ["C", 0.9991, 0.3307, 0.5731], ["Si", 0.1661, 0.6659, 0.5329], ["Si", 0.333, 0.0005, 0.5323], ["Si", 0.1659, 0.1666, 0.5332], ["Si", 0.3335, 0.5004, 0.533], ["Si", 0.5, 0.833, 0.5331], ["Si", 0.5004, 0.3334, 0.5335], ["Si", 0.6661, 0.6665, 0.5336], ["Si", 0.833, 0.9999, 0.5332], ["Si", 0.6664, 0.1665, 0.5333], ["Si", 0.8322, 0.499, 0.533], ["Si", 0.9988, 0.8333, 0.5327], ["Si", 0.9998, 0.3325, 0.5329], ["C", 0.1667, 0.5, 0.5195], ["C", 0.3333, 0.8333, 0.5195], ["C", 0.1667, 1.0, 0.5195], ["C", 0.3333, 0.3333, 0.5195], ["C", 0.5, 0.6667, 0.5195], ["C", 0.5, 0.1667, 0.5195], ["C", 0.6667, 0.5, 0.5195], ["C", 0.8333, 0.8333, 0.5195], ["C", 0.6667, 1.0, 0.5195], ["C", 0.8333, 0.3333, 0.5195], ["C", 0.0, 0.6667, 0.5195], ["C", 0.0, 0.1667, 0.5195], ["Si", 0.1667, 0.5, 0.479], ["Si", 0.3333, 0.8333, 0.479], ["Si", 0.1667, 1.0, 0.479], ["Si", 0.3333, 0.3333, 0.479], ["Si", 0.5, 0.6667, 0.479], ["Si", 0.5, 0.1667, 0.479], ["Si", 0.6667, 0.5, 0.479], ["Si", 0.8333, 0.8333, 0.479], ["Si", 0.6667, 1.0, 0.479], ["Si", 0.8333, 0.3333, 0.479], ["Si", 0.0, 0.6667, 0.479], ["Si", 0.0, 0.1667, 0.479], ["C", 0.1667, 0.6667, 0.4655], ["C", 0.3333, 0.0, 0.4655], ["C", 0.1667, 0.1667, 0.4655], ["C", 0.3333, 0.5, 0.4655], ["C", 0.5, 0.8333, 0.4655], ["C", 0.5, 0.3333, 0.4655], ["C", 0.6667, 0.6667, 0.4655], ["C", 0.8333, 0.0, 0.4655], ["C", 0.6667, 0.1667, 0.4655], ["C", 0.8333, 0.5, 0.4655], ["C", 0.0, 0.8333, 0.4655], ["C", 0.0, 0.3333, 0.4655], ["Si", 0.1667, 0.6667, 0.4251], ["Si", 0.3333, 0.0, 0.4251], ["Si", 0.1667, 0.1667, 0.4251], ["Si", 0.3333, 0.5, 0.4251], ["Si", 0.5, 0.8333, 0.4251], ["Si", 0.5, 0.3333, 0.4251], ["Si", 0.6667, 0.6667, 0.4251], ["Si", 0.8333, 0.0, 0.4251], ["Si", 0.6667, 0.1667, 0.4251], ["Si", 0.8333, 0.5, 0.4251], ["Si", 0.0, 0.8333, 0.4251], ["Si", 0.0, 0.3333, 0.4251], ["C", 1.0, 0.5, 0.4117], ["C", 0.1667, 0.8333, 0.4117], ["C", 0.0, 0.0, 0.4117], ["C", 0.1667, 0.3333, 0.4117], ["C", 0.3333, 0.6667, 0.4117], ["C", 0.3333, 0.1667, 0.4117], ["C", 0.5, 0.5, 0.4117], ["C", 0.6667, 0.8333, 0.4117], ["C", 0.5, 1.0, 0.4117], ["C", 0.6667, 0.3333, 0.4117], ["C", 0.8333, 0.6667, 0.4117], ["C", 0.8333, 0.1667, 0.4117], ["Si", 1.0, 0.5, 0.3712], ["Si", 0.1667, 0.8333, 0.3712], ["Si", 0.0, 0.0, 0.3712], ["Si", 0.1667, 0.3333, 0.3712], ["Si", 0.3333, 0.6667, 0.3712], ["Si", 0.3333, 0.1667, 0.3712], ["Si", 0.5, 0.5, 0.3712], ["Si", 0.6667, 0.8333, 0.3712], ["Si", 0.5, 1.0, 0.3712], ["Si", 0.6667, 0.3333, 0.3712], ["Si", 0.8333, 0.6667, 0.3712], ["Si", 0.8333, 0.1667, 0.3712], ["C", 0.1667, 0.6667, 0.3577], ["C", 0.3333, 0.0, 0.3577], ["C", 0.1667, 0.1667, 0.3577], ["C", 0.3333, 0.5, 0.3577], ["C", 0.5, 0.8333, 0.3577], ["C", 0.5, 0.3333, 0.3577], ["C", 0.6667, 0.6667, 0.3577], ["C", 0.8333, 0.0, 0.3577], ["C", 0.6667, 0.1667, 0.3577], ["C", 0.8333, 0.5, 0.3577], ["C", 0.0, 0.8333, 0.3577], ["C", 0.0, 0.3333, 0.3577], ["H", 0.1667, 0.6667, 0.3347], ["H", 0.3333, 0.0, 0.3347], ["H", 0.1667, 0.1667, 0.3347], ["H", 0.3333, 0.5, 0.3347], ["H", 0.5, 0.8333, 0.3347], ["H", 0.5, 0.3333, 0.3347], ["H", 0.6667, 0.6667, 0.3347], ["H", 0.8333, 0.0, 0.3347], ["H", 0.6667, 0.1667, 0.3347], ["H", 0.8333, 0.5, 0.3347], ["H", 0.0, 0.8333, 0.3347], ["H", 0.0, 0.3333, 0.3347], ["Si", 0.0006, 0.4993, 0.9989], ["Si", 0.1664, 0.8357, 0.9995], ["Si", 0.9977, 0.0001, 0.9995], ["Si", 0.1731, 0.3336, 0.9994], ["Si", 0.3373, 0.6676, 0.9984], ["Si", 0.337, 0.1672, 0.0015], ["Si", 0.5026, 0.4996, 0.9985], ["Si", 0.6671, 0.8349, 0.0004], ["Si", 0.5014, 0.0009, 0.001], ["Si", 0.6653, 0.332, 0.0], ["Si", 0.8342, 0.6665, 0.9985], ["Si", 0.8342, 0.1692, 0.0023], ["C", 0.1685, 0.668, 0.0115], ["C", 0.3339, 0.999, 0.014], ["C", 0.1673, 0.1651, 0.0129], ["C", 0.3363, 0.5019, 0.0127], ["C", 0.5001, 0.8335, 0.0134], ["C", 0.5013, 0.3344, 0.0139], ["C", 0.6683, 0.6678, 0.0124], ["C", 0.8335, 0.001, 0.014], ["C", 0.6666, 0.1668, 0.014], ["C", 0.8345, 0.4997, 0.013], ["C", 0.9999, 0.8343, 0.0125], ["C", 0.0046, 0.3351, 0.013], ["Si", 0.167, 0.6668, 0.0531], ["Si", 0.3332, 0.9995, 0.0541], ["Si", 0.1665, 0.1663, 0.0537], ["Si", 0.3341, 0.5006, 0.0533], ["Si", 0.4996, 0.8328, 0.0538], ["Si", 0.5004, 0.334, 0.0539], ["Si", 0.6668, 0.6665, 0.0532], ["Si", 0.8333, 0.9998, 0.0542], ["Si", 0.6662, 0.1666, 0.0542], ["Si", 0.8335, 0.5, 0.0534], ["Si", 0.9998, 0.8334, 0.0534], ["Si", 0.0013, 0.3341, 0.0537], ["C", 0.1667, 0.5, 0.0673], ["C", 0.3333, 0.8333, 0.0673], ["C", 0.1667, 1.0, 0.0673], ["C", 0.3333, 0.3333, 0.0673], ["C", 0.5, 0.6667, 0.0673], ["C", 0.5, 0.1667, 0.0673], ["C", 0.6667, 0.5, 0.0673], ["C", 0.8333, 0.8333, 0.0673], ["C", 0.6667, 1.0, 0.0673], ["C", 0.8333, 0.3333, 0.0673], ["C", 0.0, 0.6667, 0.0673], ["C", 0.0, 0.1667, 0.0673], ["Si", 0.1667, 0.5, 0.1078], ["Si", 0.3333, 0.8333, 0.1078], ["Si", 0.1667, 1.0, 0.1078], ["Si", 0.3333, 0.3333, 0.1078], ["Si", 0.5, 0.6667, 0.1078], ["Si", 0.5, 0.1667, 0.1078], ["Si", 0.6667, 0.5, 0.1078], ["Si", 0.8333, 0.8333, 0.1078], ["Si", 0.6667, 1.0, 0.1078], ["Si", 0.8333, 0.3333, 0.1078], ["Si", 0.0, 0.6667, 0.1078], ["Si", 0.0, 0.1667, 0.1078], ["C", 0.1667, 0.6667, 0.1213], ["C", 0.3333, 0.0, 0.1213], ["C", 0.1667, 0.1667, 0.1213], ["C", 0.3333, 0.5, 0.1213], ["C", 0.5, 0.8333, 0.1213], ["C", 0.5, 0.3333, 0.1213], ["C", 0.6667, 0.6667, 0.1213], ["C", 0.8333, 0.0, 0.1213], ["C", 0.6667, 0.1667, 0.1213], ["C", 0.8333, 0.5, 0.1213], ["C", 0.0, 0.8333, 0.1213], ["C", 0.0, 0.3333, 0.1213], ["Si", 0.1667, 0.6667, 0.1618], ["Si", 0.3333, 0.0, 0.1618], ["Si", 0.1667, 0.1667, 0.1618], ["Si", 0.3333, 0.5, 0.1618], ["Si", 0.5, 0.8333, 0.1618], ["Si", 0.5, 0.3333, 0.1618], ["Si", 0.6667, 0.6667, 0.1618], ["Si", 0.8333, 0.0, 0.1618], ["Si", 0.6667, 0.1667, 0.1618], ["Si", 0.8333, 0.5, 0.1618], ["Si", 0.0, 0.8333, 0.1618], ["Si", 0.0, 0.3333, 0.1618], ["C", 1.0, 0.5, 0.1751], ["C", 0.1667, 0.8333, 0.1751], ["C", 0.0, 0.0, 0.1751], ["C", 0.1667, 0.3333, 0.1751], ["C", 0.3333, 0.6667, 0.1751], ["C", 0.3333, 0.1667, 0.1751], ["C", 0.5, 0.5, 0.1751], ["C", 0.6667, 0.8333, 0.1751], ["C", 0.5, 1.0, 0.1751], ["C", 0.6667, 0.3333, 0.1751], ["C", 0.8333, 0.6667, 0.1751], ["C", 0.8333, 0.1667, 0.1751], ["Si", 1.0, 0.5, 0.2157], ["Si", 0.1667, 0.8333, 0.2157], ["Si", 0.0, 0.0, 0.2157], ["Si", 0.1667, 0.3333, 0.2157], ["Si", 0.3333, 0.6667, 0.2157], ["Si", 0.3333, 0.1667, 0.2157], ["Si", 0.5, 0.5, 0.2157], ["Si", 0.6667, 0.8333, 0.2157], ["Si", 0.5, 1.0, 0.2157], ["Si", 0.6667, 0.3333, 0.2157], ["Si", 0.8333, 0.6667, 0.2157], ["Si", 0.8333, 0.1667, 0.2157], ["C", 0.1667, 0.6667, 0.2292], ["C", 0.3333, 0.0, 0.2292], ["C", 0.1667, 0.1667, 0.2292], ["C", 0.3333, 0.5, 0.2292], ["C", 0.5, 0.8333, 0.2292], ["C", 0.5, 0.3333, 0.2292], ["C", 0.6667, 0.6667, 0.2292], ["C", 0.8333, 0.0, 0.2292], ["C", 0.6667, 0.1667, 0.2292], ["C", 0.8333, 0.5, 0.2292], ["C", 0.0, 0.8333, 0.2292], ["C", 0.0, 0.3333, 0.2292], ["H", 0.1667, 0.6667, 0.2521], ["H", 0.3333, 0.0, 0.2521], ["H", 0.1667, 0.1667, 0.2521], ["H", 0.3333, 0.5, 0.2521], ["H", 0.5, 0.8333, 0.2521], ["H", 0.5, 0.3333, 0.2521], ["H", 0.6667, 0.6667, 0.2521], ["H", 0.8333, 0.0, 0.2521], ["H", 0.6667, 0.1667, 0.2521], ["H", 0.8333, 0.5, 0.2521], ["H", 0.0, 0.8333, 0.2521], ["H", 0.0, 0.3333, 0.2521], ["Y", 0.8247, 0.8092, 0.6507], ["O", 0.3631, 0.9935, 0.7229], ["Y", 0.4838, 0.8804, 0.7455], ["O", 0.3775, 0.8717, 0.9187], ["O", 0.5086, 0.2464, 0.7521], ["O", 0.0618, 0.4466, 0.789], ["Nb", 0.7802, 0.0587, 0.7098], ["O", 0.5693, 0.3426, 0.8356], ["O", 0.6725, 0.3289, 0.6245], ["O", 0.7333, 0.5021, 0.7782], ["Y", 0.0752, 0.6559, 0.6508], ["Y", 0.121, 0.8946, 0.7124], ["O", 0.7428, 0.9383, 0.7415], ["O", 0.8331, 0.1731, 0.9668], ["Nb", 0.698, 0.315, 0.7629], ["Nb", 0.332, 0.5293, 0.6535], ["O", 0.3062, 0.3602, 0.6723], ["O", 0.3516, 0.6745, 0.9626], ["O", 0.0825, 0.6846, 0.734], ["Y", 0.544, 0.504, 0.8046], ["O", 0.6506, 0.7374, 0.7943], ["Y", 0.3955, 0.6038, 0.8675], ["O", 0.8469, 0.4361, 0.7377], ["Nb", 0.8386, 0.3167, 0.6516], ["O", 0.1887, 0.3337, 0.9644], ["O", 0.286, 0.8424, 0.6688], ["Nb", 0.6305, 0.8817, 0.8121], ["O", 0.5979, 0.5902, 0.8534], ["O", 0.0292, 0.8202, 0.6689], ["O", 0.3423, 0.514, 0.8158], ["Y", 0.0434, 0.4497, 0.713], ["O", 0.4585, 0.1093, 0.6664], ["O", 0.6173, 0.4161, 0.9031], ["O", 0.8312, 0.0358, 0.8094], ["O", 0.5352, 0.945, 0.7889], ["O", 0.9587, 0.45, 0.9043], ["O", 0.8857, 0.4845, 0.6732], ["O", 0.6944, 0.9816, 0.9187], ["O", 0.9317, 0.2196, 0.7246], ["O", 0.6655, 0.8509, 0.9652], ["Y", 0.5156, 0.8798, 0.654], ["O", 0.2056, 0.0824, 0.6771], ["O", 0.1633, 0.8432, 0.6193], ["O", 0.668, 0.8438, 0.623], ["O", 0.1264, 0.0669, 0.7385], ["O", 0.4696, 0.9885, 0.6207], ["Nb", 0.9983, 0.481, 0.8661], ["O", 0.3258, 0.1078, 0.9138], ["O", 0.995, 0.2058, 0.9184], ["O", 0.8584, 0.9981, 0.6791], ["O", 0.9884, 0.3063, 0.6702], ["O", 0.1788, 0.3509, 0.6224], ["O", 0.8659, 0.5454, 0.8564], ["Nb", 0.9158, 0.6537, 0.7556], ["Y", 0.9433, 0.9725, 0.7681], ["O", 0.5055, 0.702, 0.9085], ["O", 0.9816, 0.4753, 0.6209], ["O", 0.3907, 0.4101, 0.7697], ["Nb", 0.2622, 0.985, 0.6507], ["O", 0.8388, 0.6608, 0.9639], ["O", 0.3458, 0.1602, 0.9663], ["Nb", 0.333, 0.9946, 0.9416], ["O", 0.563, 0.9388, 0.6999], ["Nb", 0.5146, 0.8235, 0.9355], ["Y", 0.3865, 0.3354, 0.9318], ["O", 0.7115, 0.1909, 0.6813], ["O", 0.9931, 0.9942, 0.6229], ["O", 0.9688, 0.3152, 0.8448], ["O", 0.514, 0.3167, 0.7], ["O", 0.8401, 0.6632, 0.622], ["Nb", 0.2578, 0.4862, 0.7775], ["O", 0.9996, 0.4935, 0.9635], ["O", 0.8821, 0.7688, 0.7316], ["O", 0.4947, 0.998, 0.9652], ["O", 0.8356, 0.1752, 0.6225], ["O", 0.6621, 0.3249, 0.9653], ["O", 0.5385, 0.8204, 0.8459], ["O", 0.9776, 0.0031, 0.9642], ["Y", 0.1389, 0.4441, 0.9329], ["O", 0.4827, 0.4912, 0.6234], ["O", 0.2934, 0.4362, 0.9025], ["O", 0.2041, 0.4154, 0.7363], ["Nb", 0.5277, 0.1486, 0.7067], ["O", 0.7711, 0.245, 0.792], ["O", 0.074, 0.2112, 0.7871], ["Y", 0.3124, 0.2844, 0.7307], ["Nb", 0.6611, 0.4665, 0.8646], ["O", 0.1736, 0.8555, 0.9637], ["O", 0.5064, 0.668, 0.6681], ["Nb", 0.9473, 0.2549, 0.8055], ["O", 0.5024, 0.4894, 0.964], ["O", 0.1859, 0.6115, 0.8641], ["O", 0.2044, 0.5644, 0.6752], ["O", 0.3241, 0.157, 0.6224], ["O", 0.6609, 0.1432, 0.7355], ["O", 0.9859, 0.7937, 0.7831], ["Nb", 0.8666, 0.0632, 0.9406], ["Y", 0.0765, 0.1749, 0.6548], ["O", 0.3313, 0.6666, 0.6226], ["Y", 0.4937, 0.3295, 0.6522], ["Y", 0.8097, 0.4857, 0.9394], ["O", 0.3485, 0.6707, 0.7644]]}, "definitions": "The barrier for holes is the channel's valence edge less the insulator's, and that for electrons is the insulator's conduction edge less the channel's. By our own rule, the glass's valence edge passes over one filled level for every 20 anions, which in oxides usually puts it 0.2 to 0.7 eV under the highest, and with nitrogen can put it further. Its conduction edge passes over up to as many empty levels that are spread over fewer than ten atoms.", "run_times": ["r²SCAN and HSE06 on the channel's crystal (8 atoms): 8 s on 16 vCPUs (Intel Xeon).", "melt, quench and vibrations of the glass with PET-MAD, 6 runs (96 atoms): 883 to 2,058 s each on 4 vCPUs (AMD EPYC, Intel Xeon).", "r²SCAN relaxation of the glass in the DFT code, 6 runs (96 atoms): 120 to 1,867 s each on 16 vCPUs (AMD EPYC, Intel Xeon).", "levels of the glass in the DFT code, once with HSE06 and twice with dielectric-dependent PBE0, 6 runs (96 atoms): 196 to 707 s each on 16 vCPUs (AMD EPYC, Intel Xeon).", "melt and quench of the insulator on the channel with PET-MAD, 10 runs (270 atoms): 675 to 1,665 s each on 16 vCPUs (AMD EPYC, Intel Xeon).", "r²SCAN relaxation of the stack in the DFT code, 10 runs (366 atoms): 184 to 508 s each on 16 vCPUs (AMD EPYC, Intel Xeon)."]}